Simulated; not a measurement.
{"formula": "Ba5Ta4O15", "space_group": "P-3m1", "property": "the gap and the moments in a hybrid functional", "method": {"name": "a hybrid functional, starting from the crystal as relaxed in r²SCAN", "program": "dft", "settings": {"hybrid": "r2SCANh"}, "run_in": "r²SCANh", "as_run": ["The DFT code calculated the crystal as relaxed in r²SCAN, with no atom moved, in r²SCANh, which has 10% exact exchange at every range, with the rest of exchange and correlation from r²SCAN."], "in_general": "Bands and any moments are made self-consistent in the hybrid from the ground state's magnetic order, with atoms held and without spin–orbit coupling. The less a crystal screens, the more exact exchange it needs. In our tests against 125 nonmagnetic solids' measured gaps, HSE06 was mostly nearer where PBE0 gave under 5 eV, which averaged 0.5 too wide. PBE0 was nearer above. Beyond 6.5 eV both fell short. The DFT code gives the levels and the moments, and our own scripts find the band edges among them."}, "notes": ["The DFT code calculated the crystal as relaxed in r²SCAN, with no atom moved, in r²SCANh, which has 10% exact exchange at every range, with the rest of exchange and correlation from r²SCAN."], "values": {"band_gap_by_r²SCANh_in_eV": 4.4}, "structure": {"cell": {"a": 5.8, "c": 11.85}, "sites": [["Ba", "1a", 0, 0, 0], ["Ba", "2d", "1/3", "2/3", 0.2114], ["Ba", "2d", "1/3", "2/3", 0.5681], ["Ta", "2c", 0, 0, 0.3137], ["Ta", "2d", "1/3", "2/3", 0.8962], ["O", "3e", 0.5, 0, 0], ["O", "6i", 0.1633, 0.8367, 0.3859], ["O", "6i", 0.1689, 0.8311, 0.8093]], "relaxed_in": "r²SCAN", "starting_structure": "a measured one from the Crystallography Open Database"}, "notes_on_the_results": {"notes": ["Band gap (r²SCANh): 4.40 eV, indirect, from A to Γ. At their nearest, the two edges' k-points lie 0.27 Å⁻¹ apart. The least direct gap is 4.42 eV, at A. r²SCAN's own gap is 3.62 eV, and its least direct gap is 3.65 eV."]}, "run_times": {"this_calculation": ["r²SCANh single point with band energies (24 atoms, 36 k-points, bands at 3 k-points): 28 s on 16 vCPUs (AMD EPYC)."]}}